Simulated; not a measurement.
{"formula": "UTa3O10", "space_group": "Fddd", "property": "orbital make-up of the electronic states", "method": {"name": "r²SCAN+U (U = 1 eV on uranium), with Löwdin's projections of the states", "program": "dft", "known_error": "We haven't tested it with a U on an f shell, and without a U another choice of orbitals often changes a share by 10 to 60% of itself, and typically moves a centre by 0.1 eV, or by 0.3 for an early metal's d and 0.7 for a metal's p."}, "notes": ["The DFT code projects the states on free atoms' orbitals, made orthogonal by Löwdin's method, and our own script averages over energy, so counts and shares are approximate.", "A shell's centre is the mean energy of the middle 80% of its filled states, over all its element's atoms, and its marks are the means around their 10% and 90% points. Its count includes its share of the bonds, so a formally empty shell has one too.", "What a shell has below the lowest energy that is counted, as in the 2s bands of N, O and F, is left out, so its count can be short.", "Energies are from the valence-band top, and states are counted down to −12 eV. A shell may have gaps between its marks, so its centre is a mean and needn't be a level. Weight in a distant band can pull a mark far out, and the centre too.", "The U lowers the filled states of the shell that it acts on and raises the empty ones, so these figures depend on its size.", "In reality the 5f states of U are much changed by spin–orbit coupling and by correlation, which are left out, so their figures are only a rough guide.", "The shares of the highest filled and the lowest empty state are means over any states that are degenerate with them. Those within 0.3 eV can differ, since a flatter band nearby can outweigh that state.", "The rest of the states lies in shells that aren't named, such as most elements' outer s, or in no orbital, as between the atoms. Most metals' empty p shells aren't projected on, so their neighbours' counts and shares take in part of that weight.", "The d shell of U is wide enough to take in part of the neighbours' states, so its weight in the filled states can be too high.", "These states are calculated without spin–orbit coupling, which would split Ta 5d.", "The remaining notes are on the crystal's structure and ground state.", "The ground state's moments on uranium are the spins alone, without the orbital moments that spin–orbit coupling brings. The real moments on uranium, and their order, may be quite different, or they may vanish.", "In our tests on UO₂, CeO₂ and CeF₃, the gap in r²SCAN+U was about 1 to 3 eV too narrow (against the measured gaps in Chen and Kaltsoyannis, J. Phys. Chem. C 126, 11426, 2022; Lukens et al., Chemical Science, 2023; and Itoh et al., Journal of Luminescence, 2009).", "With spin–orbit coupling a gap in r²SCAN+U is usually too narrow, so it needn't be nearer the real one than the gap without.", "r²SCAN+U can choose the wrong magnetic order, or give one to a crystal that really has none."], "caution": "The crystal's structure or ground state is in some doubt; see the notes after the results.", "structure": {"origin_choice": 2, "cell": {"a": 7.437, "b": 12.886, "c": 15.805}, "sites": [["U", "8a", 0.125, 0.125, 0.125], ["Ta", "8b", 0.125, 0.125, 0.625], ["Ta", "16g", 0.125, 0.125, 0.384], ["O", "16f", 0.125, 0.3285, 0.125], ["O", "16g", 0.125, 0.125, 0.006], ["O", "16g", 0.125, 0.125, 0.501], ["O", "32h", 0.0732, 0.2737, 0.8773]], "relaxed_in": "r²SCAN+U (U = 1 eV on uranium)", "starting_structure": "a calculated one from the Open Quantum Materials Database"}, "values": {"filled_shells": {"U 6d": {"electrons_per_atom": 1.5, "centre_eV": -4.1, "lower_mark_eV": -5.9, "upper_mark_eV": -2.7}, "U 5f": {"electrons_per_atom": 2.7, "centre_eV": -1.72, "lower_mark_eV": -3.7, "upper_mark_eV": 0.0}, "Ta 5d": {"electrons_per_atom": 2.3, "centre_eV": -5.01, "lower_mark_eV": -6.6, "upper_mark_eV": -3.1}, "O 2p": {"electrons_per_atom": 4.8, "centre_eV": -3.61, "lower_mark_eV": -6.0, "upper_mark_eV": -1.9}}, "shares_within_0.3_eV_of_the_valence_band_top_percent": {"U 5f": 95, "O 2p": 4, "Ta 5d": 1}, "shares_within_0.3_eV_of_the_conduction_band_bottom_percent": {"U 5f": 91, "O 2p": 5, "Ta 5d": 3, "the rest": 1}, "shares_of_the_highest_filled_state_percent": {"U 5f": 95, "O 2p": 5, "the rest": 1}, "shares_of_the_lowest_empty_state_percent": {"U 5f": 92, "Ta 5d": 4, "O 2p": 3, "the rest": 1}, "other_spins_edge_below_the_valence_band_top_eV": 1.21, "other_spins_edge_above_the_conduction_band_bottom_eV": 0.3, "top_and_bottom_have_opposite_spins": false}, "ground_state": {"method": "r²SCAN+U", "program": "dft", "energy_above_hull_meV_per_atom": 0, "magnetic_order": "ferromagnetic", "kind_of_order_is_decided_in_this_method": false}, "notes_on_the_results": {"notes": ["The remaining notes are on the crystal's structure and ground state.", "The magnetic order is undecided, since the lowest states are too close to rank with confidence.", "The electrons with a U may settle in several states, and this is the lowest that a search found in this cell."]}, "run_times": {"this_property": ["r²SCAN+U single point with density of states (28 atoms, 5×5×5 k-mesh, 10×10×10 k-mesh for the density of states, spin-polarised): 3.8 min on 16 vCPUs (Intel Xeon)."]}}